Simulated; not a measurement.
{"formula": "Sn0.857W0.143S2", "space_group": "P-3m1", "property": "random alloy", "of": {"alloy": "Sn1-xWxS2", "x": 0.143}, "method": {"name": "r²SCAN+rVV10 on a special quasirandom cell of 63 atoms, at 0 K and without the entropy of mixing; the gap is HSE06's without spin–orbit coupling, from that cell's highest filled level to its lowest empty one", "program": "The DFT code, and icet 4.0 for the arrangement", "known_error": "In our one test on a magnet of a 4d or 5d metal HSE06's gap was about 2 eV wider than the measured one, and in 44 magnetic insulators of 3d metals it missed by 0.7 eV on average."}, "notes": ["The gap is that of one small arrangement, whose outermost levels may lie on a few atoms, so it can differ in a larger cell.", "In our tests two codes' mixing energies differed by up to 1.3 meV per atom, which here would be 0.03 eV in the interaction parameter.", "Without a U, r²SCAN's gap in a compound with moments on an open d shell can be several times too narrow, or missing.", "HSE06 can hold up the moments of an open d shell, and open a false gap in a compound that is really a metal, or make a real gap far too wide.", "Spin–orbit coupling is left out, though it is strong on W, and can change or remove the moments, and with them the order and any gap.", "The cell holds only 3 W atoms, so it is a rough stand-in for a random alloy.", "The distances are means over each shared site's 6 nearest atoms.", "The formation energy is relative to grey Sn, bcc W and orthorhombic S₈."], "caution": "Some of these results are doubtful; see the notes after them.", "values": {"band_gap_eV": 0.8, "mixing_energy_meV_per_atom": 18.2, "interaction_parameter_eV_per_shared_site": 0.446, "formation_energy_eV_per_atom": -0.515, "net_spin_moment_μB_per_atom": 0.03, "mean_sizes_of_spin_moments_in_atomic_spheres_μB": {"W": 0.34}, "density_g_per_cm3": 4.69, "volume_Å3_per_atom": 22.68, "volume_above_vegards_law_percent": 1.6, "mean_nearest_neighbour_distances_Å": {"Sn–S": 2.58, "W–S": 2.45}}, "structure": {"cell": {"a": 3.645, "c": 5.917}, "sites": [[{"Sn": 0.857, "W": 0.143}, "1a", 0, 0, 0], ["S", "2d", "1/3", "2/3", 0.2444]], "relaxed_in": "r²SCAN+rVV10", "starting_structure": "one between the relaxed SnS2 and WS2, both begun in the structure of SnS2, which is a measured one from the Crystallography Open Database"}, "ground_state": {"method": "r²SCAN+rVV10", "program": "dft", "energy_above_hull_meV_per_atom": 63}, "notes_on_the_results": {"notes": ["By a learned potential, WS2 would distort in this structure and gain 102 meV per atom. Its energy and volume leave that out, while the alloy's cell was free to distort, so the mixing energy may be too low, and the departure from Vegard's law may be the distortion's.", "Among measured and predicted phases the hull is of SnS2 (P-3m1) and WS2 (P6_3/mmc), and lies 45 meV per atom below the end members in this structure, from which the mixing energy is taken.", "Neither end member was found to have moments, and the cell was started with parallel spins on W. Another cell, which was started without spin, gave a mixing energy of 20.1 meV per atom, at x = 0.143. No other start was tried, so a lower state may exist.", "Two W atoms in the cell lie only 2.86 Å apart, against 3.53 for the nearest two of Sn, so its values may be those of bonded pairs.", "The structure is the supercell's average, in SnS2's symmetry, and the atoms lie up to 0.45 Å from its sites. A learned potential took the relaxation's first steps, and DFT finished it."]}, "run_times": {"this_property": ["The learned potential PET-MAD, first guess at the structure, which DFT may not use, 2 runs (3 atoms): 9 to 13 s each on 4 vCPUs (Intel Xeon).", "r²SCAN+rVV10 single point, 2 runs (3 atoms): 8 s (108 k-points) and 10 s (144 k-points, spin-polarised) on 4 vCPUs (AMD EPYC 7R43).", "r²SCAN+rVV10 relaxation, 2 runs (3 atoms): 5 s (144 k-points, 7 steps) and 12 s (700 k-points, 4 steps) on 4 vCPUs (Intel Xeon).", "r²SCAN+rVV10 single point with band energies, 3 runs (3 atoms, 196 k-points): from 3 s (bands at 15 k-points) to 5 s (bands at 127 k-points) on 4 vCPUs (Intel Xeon 6975P-C), summing to 12 s.", "r²SCAN+rVV10+SOC single point with band energies (3 atoms, 108 k-points, bands at 12 k-points): 4 s on 4 vCPUs (Intel Xeon 6975P-C).", "r²SCAN+rVV10 single point, 8 runs: from 6 s (3 atoms, 196 k-points, spin-polarised) to 11 s (6 atoms, 363 k-points, spin-polarised, light settings) on 4 vCPUs (Intel Xeon), summing to 63 s.", "r²SCAN+rVV10 single point, 4 runs: from 5 s (6 atoms, 432 k-points, spin-polarised, light settings) to 11 min (63 atoms, 120 k-points, spin-polarised) on 16 vCPUs (Intel Xeon), summing to 17 min.", "r²SCAN+rVV10 relaxation, 4 runs (3 atoms): from 9 s (375 k-points, 6 steps) to 19 s (240 k-points, spin-polarised, 12 steps) on 4 vCPUs (Intel Xeon), summing to 57 s.", "r²SCAN+rVV10 relaxation, 3 runs: from 11 s (3 atoms, 4,356 k-points, 6 steps) to 5.5 min (63 atoms, 36 k-points, spin-polarised, 7 steps) on 16 vCPUs (Intel Xeon), summing to 9.3 min.", "r²SCAN+rVV10 single point with band energies (3 atoms, 972 k-points, bands at 452 k-points): 13 s on 4 vCPUs (Intel Xeon).", "r²SCAN+rVV10 single point with band energies, 2 runs (63 atoms, 120 k-points, spin-polarised): 12 min (bands at 61 k-points) and 15 min (bands at 97 k-points) on 16 vCPUs (Intel Xeon).", "The learned potential PET-OMat, relaxations of the shaken end members, with the choice of their supercell (63 atoms): 35 s on 4 vCPUs (Intel Xeon).", "icet and the learned potential PET-OMat, search for a special quasirandom structure, and its relaxation to start DFT from (63 atoms): 35 s on 4 vCPUs (Intel Xeon).", "r²SCAN+rVV10 relaxation, unconverged, 3 runs (63 atoms, 36 k-points): from 3.5 min (6 steps) to 11 min (spin-polarised, 6 steps) on 16 vCPUs (Intel Xeon), summing to 20 min.", "HSE06 single point with band energies, 2 runs (63 atoms, 4 k-points, bands at 2 k-points, spin-polarised): 5.3 to 8.1 min each on 32 vCPUs (Intel Xeon).", "PBEsol+U single point, 2 runs (63 atoms, 4 k-points, spin-polarised): 35 to 55 s each on 16 vCPUs (Intel Xeon).", "PBEsol+U search for the lowest filling of the orbitals (63 atoms, 4 k-points, spin-polarised, light settings): 5.9 min on 16 vCPUs (Intel Xeon).", "Together these used 29 vCPU-hours.", "Of these, the runs added for a random alloy's supercell (methods run: a learned potential, r²SCAN+rVV10, HSE06, PBEsol+U) used 29 vCPU-hours.", "A calculation may also rest on runs that weren't added for it.", "Its runs, timed or not, include those on its pure end members."]}}